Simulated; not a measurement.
{"formula": "Ag2MnSiS4", "space_group": "I-42m", "property": "relaxed structure and formation energy", "method": {"name": "r²SCAN", "program": "dft", "known_error": "On compounds other than oxides and halides in our tests, it missed measured formation enthalpies by 0.06 eV per atom and volumes by 1.6% on average. Its competing phases and elements may have used one too. Put on one zero, their energies agreed within 0.13 meV per atom in nine of ten, but about one magnetic run in fifty ended in another state."}, "notes": ["A learned potential took the relaxation's first steps, and DFT finished it. No distortion of lower symmetry was looked for, except any that an order of spins or orbitals brings, so the crystal may be unstable against one.", "The hull is built from a list of measured and predicted phases of these elements, in the same method. Most of those were relaxed by a learned potential and then loosely by DFT, which in a few left the potential's cell as it was.", "In our tests the cohesive energies of 22 transition metals missed by 0.4 eV per atom on average, and a compound carries its elements' errors in proportion.", "Our list of phases has no other structure of this formula, so none was compared.", "Its gap is called direct or indirect in the zone of the magnetic cell, which is twice as large as the crystal's primitive cell and folds its bands.", "r²SCAN can choose the wrong magnetic order, or give one to a crystal that really has none."], "caution": "Some of these results are doubtful; see the notes after them.", "structure": {"cell": {"a": 5.419, "c": 11.663}, "sites": [["Ag", "4d", 0, 0.5, 0.25], ["Mn", "2a", 0, 0, 0], ["Si", "2b", 0, 0, 0.5], ["S", "8i", 0.2265, 0.2265, 0.3927]], "relaxed_in": "r²SCAN", "before_relaxation": {"source": "a calculated one from the Alexandria database", "space_group": "I-42m", "cell": {"a": 5.438, "c": 11.72}, "sites": [["Ag", "4d", 0, 0.5, 0.25], ["Mn", "2a", 0, 0, 0], ["Si", "2b", 0, 0, 0.5], ["S", "8i", 0.2283, 0.2283, 0.3933]]}}, "values": {"formation_energy_eV_per_atom": -0.626, "energy_above_hull_meV_per_atom": 10, "cohesive_energy_eV_per_atom": 3.81, "band_gap_eV": 1.86, "gap_is_direct": false, "least_direct_gap_eV": 1.94, "density_g_per_cm3": 4.14, "volume_Å3_per_atom": 21.41, "magnetic_order": "antiferromagnetic", "kind_of_order_is_decided_in_this_method": true, "net_moment_μB_per_formula_unit": 0.0, "dimensions_of_bonding": 3, "is_polar": false, "nearest_neighbours_Å": {"Si–S": 2.14, "Mn–S": 2.44, "Ag–S": 2.54}, "neighbours": {"Ag": "4 S at 2.54 Å [AgS₄ tetrahedron, angles 98 to 115°]", "Mn": "4 S at 2.44 Å [MnS₄ tetrahedron, angles 105 to 118°]", "Si": "4 S at 2.14 Å [SiS₄ tetrahedron]", "S": "1 Si at 2.14 Å, 1 Mn at 2.44 Å and 2 Ag at 2.54 Å"}, "shortest_distances_of_other_pairs_Å": {"Ag–Ag": 3.83, "Mn–Si": 3.83, "Ag–Mn": 3.98, "Ag–Si": 3.98}, "lowest_mixture_of_other_formulas": [{"formula": "Ag10Si3S11", "space_group": "P-1", "share_of_atoms": 0.6, "formation_energy_eV_per_atom": -0.4, "structure_is_from": "the Materials Project"}, {"formula": "Mn2SiS4", "space_group": "Pnma", "share_of_atoms": 0.35, "formation_energy_eV_per_atom": -0.97, "structure_is_from": "the Materials Project"}, {"formula": "MnS", "space_group": "F-43m", "share_of_atoms": 0.05, "formation_energy_eV_per_atom": -1.12, "structure_is_from": "the Materials Project"}], "energy_above_that_mixture_meV_per_atom": 10}, "notes_on_the_results": {"notes": ["Through its 4 S, Ag shares corners with 4 Ag (Ag–S–Ag 98°), 4 Mn and 4 Si. Through its 4 S, Mn shares corners with 8 Ag and 4 Si. Through its 4 S, Si shares corners with 8 Ag and 4 Mn.", "The formation energy is relative to fcc Ag, antiferromagnetic δ-Mn (lower in r²SCAN than its usual form), diamond Si and orthorhombic S₈.", "The MnS in the mixture lies 45 meV per atom below its usual form, which is in space group Fm-3m (COD 9008675).", "Without a U, the gap in r²SCAN of a compound with moments on an open d shell can be several times too narrow."]}, "run_times": {"relaxation_and_ground_state": ["The learned potential PET-OMat, first guess at the structure, which DFT may not use (8 atoms): 12 s on 4 vCPUs (AMD EPYC).", "r²SCAN single point, 9 runs (spin-polarised): from 7 s (8 atoms, 64 k-points, light settings) to 19 s (16 atoms, 36 k-points, light settings) on 4 vCPUs (AMD EPYC), summing to 1.8 min.", "r²SCAN single point (16 atoms, 128 k-points, spin-polarised): 26 s on 16 vCPUs (AMD EPYC).", "r²SCAN relaxation (8 atoms, 75 k-points, spin-polarised, 5 steps): 14 s on 4 vCPUs (AMD EPYC).", "r²SCAN single point with band energies, 2 runs (16 atoms, 128 k-points, spin-polarised): 26 s (bands at 28 k-points) and 39 s (bands at 65 k-points) on 16 vCPUs (AMD EPYC).", "Together these used 33 vCPU-minutes."]}}